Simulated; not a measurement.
{"formula": "LiScVF6", "space_group": "P4_2nm", "property": "electric field gradients and quadrupole couplings", "method": {"name": "r²SCAN+U (U = 1 eV on V)", "program": "dft", "known_error": "In our tests on 74 crystals, none a known magnet or with a U, 83 quadrupole couplings lay typically 10% from the measured ones, but small ones can be far off, and in four salts with nearly degenerate d orbitals Fe's Mössbauer splittings were mostly 1.6 to 3 times too large."}, "notes": ["The gradients are for atoms at rest. Vzz is the tensor's principal value of largest size. A coupling is the size of eQVzz/h, for the isotope's tabulated quadrupole moment Q (Stone, IAEA, INDC(NDS)-0833, 2021). A site's number counts its element's sites in the structure's order.", "The gradients are those of the magnetic state, whose order, uneven filling of the orbitals or slight distortion can give a site a gradient or an asymmetry that the structure's symmetry forbids. Where it makes a site's atoms differ, the largest is given. An NQR line leaves out the hyperfine field of that order, which would split it.", "The remaining notes are on the crystal's structure and ground state.", "In our tests on five chlorides and bromides, the gap in r²SCAN with a U was up to 1.5 eV too narrow. We have tested no fluoride, whose gap may be several eV too narrow.", "r²SCAN+U can choose the wrong magnetic order, or give one to a crystal that really has none."], "caution": "Some of these results are doubtful; see the notes after them.", "values": {"sites": {"Li": {"Vzz_1e21_V_per_m2": -0.044, "asymmetry": 0.23, "isotope": "7Li", "quadrupole_coupling_size_MHz": 0.043, "highest_NQR_line_MHz": 0.022}, "Sc": {"Vzz_1e21_V_per_m2": 2.02, "asymmetry": 0.81, "isotope": "45Sc", "quadrupole_coupling_size_MHz": 10.8, "highest_NQR_line_MHz": 2.14}, "V": {"Vzz_1e21_V_per_m2": 1.14, "asymmetry": 0.79, "Vzz_axis": "at right angles to c", "isotope": "51V", "quadrupole_coupling_size_MHz": 1.44, "highest_NQR_line_MHz": 0.288}, "F1": {"Vzz_1e21_V_per_m2": 4.5, "asymmetry": 0.85}, "F2": {"Vzz_1e21_V_per_m2": -4.77, "asymmetry": 0.42}, "F3": {"Vzz_1e21_V_per_m2": 4.47, "asymmetry": 0.86}}}, "structure": {"cell": {"a": 4.771, "c": 9.406}, "sites": [["Li", "2a", 0, 0, 0], ["Sc", "2a", 0, 0, 0.3343], ["V", "2a", 0, 0, 0.6684], ["F", "4c", 0.1934, 0.1934, 0.1706], ["F", "4c", 0.1985, 0.1985, 0.4963], ["F", "4c", 0.2001, 0.2001, 0.8364]], "relaxed_in": "r²SCAN+U (U = 1 eV on V)", "starting_structure": "a calculated one from the Alexandria database"}, "ground_state": {"method": "r²SCAN+U", "program": "dft", "energy_above_hull_meV_per_atom": 10, "magnetic_order": "ferromagnetic", "kind_of_order_is_decided_in_this_method": false}, "notes_on_the_results": {"notes": ["By Löwdin's projections, V's d orbitals hold 3.47 electrons, and dxy + dx²−y² − (dxz + dyz)/2 − dz² is −0.05, with z along the axis of Vzz. These counts move charge from anions to cations, so they compare only between sites with like neighbours, and to about 0.03 electron. A positive imbalance makes Vzz more positive, but uneven p orbitals, which aren't counted, often outweigh it.", "Where the asymmetry is near 1, Vzz's sign and axis say little.", "The remaining notes are on the crystal's structure and ground state.", "The crystal lies 10 meV per atom above another structure of this formula, one built by analogy with a form of LiMnVF₆, in space group P321.", "The magnetic order is undecided, since the lowest states are too close to rank with confidence.", "The gap depends on the order: in r²SCAN+U and on the same k-points, another state, with opposed spins and no net moment, has a gap that is 0.06 eV wider."]}, "run_times": {"this_property": ["r²SCAN+U single point with electric field gradients (18 atoms, 192 k-points, spin-polarised): 1.8 min on 4 vCPUs (Intel Xeon).", "r²SCAN+U single point (18 atoms, 192 k-points, spin-polarised): 2.0 min on 4 vCPUs (Intel Xeon).", "Together these used 15 vCPU-minutes."]}}